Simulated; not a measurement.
{"formula": "Cs2RbCaF5", "space_group": "Immm", "property": "band gap", "method": {"name": "HSE06, without phonons or spin–orbit coupling, but for the values that name the coupling", "program": "dft"}, "structure": {"cell": {"a": 4.399, "b": 6.54, "c": 13.988}, "sites": [["Cs", "4i", 0, 0, 0.2844], ["Rb", "2b", 0, 0.5, 0.5], ["Ca", "2d", 0.5, 0, 0.5], ["F", "2c", 0.5, 0.5, 0], ["F", "8l", 0, 0.2588, 0.1153]], "relaxed_in": "r²SCAN", "starting_structure": "a calculated one from the Alexandria database"}, "values": {"band_gap_eV": 7.45, "gap_type": "direct", "valence_top_at": "Γ", "conduction_bottom_at": "Γ", "least_direct_gap_eV": 7.45, "band_gap_with_spin_orbit_eV": 7.44}, "ground_state": {"method": "r²SCAN", "program": "dft", "energy_above_hull_meV_per_atom": 49, "band_gap_eV": 6.27, "magnetic_order": "none"}, "notes_on_the_results": {"notes": ["The gap with spin–orbit coupling is HSE06's, less the 0.01 eV that the coupling takes from the gap in r²SCAN on this structure."], "on_the_method": {"known_error": "In our tests on 19 halides to which it gave over 6 eV, HSE06 was 2 eV narrower than the measured gap on average."}}, "run_times": {"this_property": ["HSE06 single point with band energies (9 atoms, 36 k-points, bands at 3 k-points): 13 s on 16 vCPUs (Intel Xeon).", "r²SCAN+SOC single point with band energies (9 atoms, 48 k-points, with a search for the band edges over many further k-points): 16 s on 16 vCPUs (Intel Xeon).", "Together these used 7.7 vCPU-minutes.", "Of these, the runs added for a study of the band edges with spin–orbit coupling (methods run: r²SCAN+SOC) used 4.3 vCPU-minutes.", "A calculation may also rest on runs that weren't added for it."]}}